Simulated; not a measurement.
{"series": "Wet etching of [B(OH)F₂–OSiH₃]⁻, with 3 further water molecules", "what_changes": "the etchant", "about": "These values are gathered from the members' own records, and the series may have further members that aren't given here. A pair of members is compared in the methods that have both. The methods disagree on it if two put it in opposite orders, each by more than any stated margin, and it's otherwise too close to tell if one is within that margin. Signs are counted likewise. A percentage is null where the mean size is within the margin. Agreement between methods doesn't show that they're right.", "quantities": [{"quantity": "the free-energy barrier at 25 °C, in kJ/mol, as the largest rise from the separate reactants, their complex or an intermediate", "methods_and_checks": ["Each cluster is a free molecule, whose name gives the bond that breaks after a dash, or as atoms 1 and 2 of its SMILES, and one step's rate isn't a film's etch rate. The functionals' values are def2-TZVPD single points by PySCF 2.15.1, in SMD water unless another continuum is named, on B3LYP-D4's structures, which a learned potential proposed, and with B3LYP-D4's vibrations. Any CCSD(T) is Psi4 1.11's DLPNO, with MP2's correction to the basis limit and ωB97M-V's solvation. The separate reactants are the cluster alone, and the etchant with its waters, each at 1 mol/L but for water, which is pure. Every method's barrier is along the path whose top is the lowest found by ωB97M-V, though it may start from a minimum beside that path, and every method's highest free energy is on that same path, which needn't be the lowest by the other methods. These calculations missed their check against measurements. ωB97M-V's barriers are 13 kJ/mol (17%) off on average for molecules in water, and order 49 of 53 clearly different pairs rightly, but its differences are about as far off as the measured ones are large. Against films' etch rates it's 27 kJ/mol (30%) off for Si, Ge and their compounds, and 44 (54%) too low for metals' oxides. It orders only 24 of 35 clear pairs of films rightly, and wrongly makes nitride faster than silica in dilute HF, and Ge slower than Si in H₂O₂.", {"for": ["OH⁻", "H₃O⁺ (hydrolysis)", "water, helped by H₃PO₄"], "about": "Water's own path also runs in such a bath, so a barrier above water's doesn't mean that this etchant slows the step."}, {"for": ["HF with H₃O⁺"], "about": "The etchant's parts start together, and the cost of bringing them together from a dilute bath is left out."}], "members": [{"member": "water", "note": "Dissociative. Its record lists a doubt.", "ωB97M-V": 108.3, "PBE0-D3(BJ)": 97.8, "r²SCAN-D4": 90.6, "LC-ωPBE-D3(BJ)": 113.6, "CCSD(T)": 110.0, "ωB97M-V in C-PCM": 104.8}, {"member": "OH⁻", "note": "Dissociative. Its record lists a doubt.", "ωB97M-V": 92.0, "PBE0-D3(BJ)": 90.5, "r²SCAN-D4": 80.7, "LC-ωPBE-D3(BJ)": 103.7, "CCSD(T)": 95.0, "ωB97M-V in C-PCM": 94.7}, {"member": "H₃O⁺ (hydrolysis)", "note": "Dissociative. Its record lists a doubt.", "ωB97M-V": 54.5, "PBE0-D3(BJ)": 53.1, "r²SCAN-D4": 51.7, "LC-ωPBE-D3(BJ)": 64.5, "CCSD(T)": 50.4, "ωB97M-V in C-PCM": 44.5}, {"member": "HF", "note": "Dissociative. Its record lists a doubt.", "ωB97M-V": 73.4, "PBE0-D3(BJ)": 71.1, "r²SCAN-D4": 65.1, "LC-ωPBE-D3(BJ)": 79.7, "CCSD(T)": 75.2, "ωB97M-V in C-PCM": 73.7}, {"member": "F⁻", "note": "Dissociative. Its record lists a doubt.", "ωB97M-V": 130.9, "PBE0-D3(BJ)": 121.2, "r²SCAN-D4": 111.9, "LC-ωPBE-D3(BJ)": 138.6, "CCSD(T)": 133.8, "ωB97M-V in C-PCM": 132.6}, {"member": "HF₂⁻", "note": "Dissociative. Its record lists a doubt.", "ωB97M-V": 96.2, "PBE0-D3(BJ)": 93.9, "r²SCAN-D4": 84.0, "LC-ωPBE-D3(BJ)": 105.2, "CCSD(T)": 101.4, "ωB97M-V in C-PCM": 99.9}, {"member": "HF with H₃O⁺", "note": "Dissociative. Its zero leaves out the coming together of HF and H₃O⁺ from a dilute bath, whose free energy is +21 kJ/mol by ωB97M-V at 1 mol/L, from three waters round each.", "ωB97M-V": 50.7, "PBE0-D3(BJ)": 54.8, "r²SCAN-D4": 51.1, "LC-ωPBE-D3(BJ)": 60.2, "CCSD(T)": 50.9, "ωB97M-V in C-PCM": 50.2}, {"member": "H₃PO₄", "note": "Dissociative. Its record lists a doubt.", "ωB97M-V": 60.5, "PBE0-D3(BJ)": 53.4, "r²SCAN-D4": 51.0, "LC-ωPBE-D3(BJ)": 66.4, "ωB97M-V in C-PCM": 57.6}, {"member": "water, helped by H₃PO₄", "note": "Dissociative.", "ωB97M-V": 69.3, "PBE0-D3(BJ)": 68.1, "r²SCAN-D4": 64.5, "LC-ωPBE-D3(BJ)": 77.9, "ωB97M-V in C-PCM": 72.3}], "agreement": {"margin": 4.0, "all methods": {"on_each_member's_sign": {"agree": 9, "disagree": 0}, "on_each_pair's_order": {"agree": 30, "disagree": 1, "too_close_to_tell": 5}}, "PBE0-D3(BJ) against ωB97M-V": {"on_each_member's_sign": {"agree": 9, "disagree": 0}, "on_each_pair's_order": {"agree": 30, "disagree": 0, "too_close_to_tell": 6}, "mean_difference": -3.54, "mean_absolute_difference_as_percent_of_the_mean_size": 5.4, "mean_absolute_difference_in_changes_between_members_as_percent_of_their_mean_size": 16.7}, "r²SCAN-D4 against ωB97M-V": {"on_each_member's_sign": {"agree": 9, "disagree": 0}, "on_each_pair's_order": {"agree": 31, "disagree": 0, "too_close_to_tell": 5}, "mean_difference": -9.47, "mean_absolute_difference_as_percent_of_the_mean_size": 11.7, "mean_absolute_difference_in_changes_between_members_as_percent_of_their_mean_size": 24.3}, "LC-ωPBE-D3(BJ) against ωB97M-V": {"on_each_member's_sign": {"agree": 9, "disagree": 0}, "on_each_pair's_order": {"agree": 32, "disagree": 0, "too_close_to_tell": 4}, "mean_difference": 8.22, "mean_absolute_difference_as_percent_of_the_mean_size": 10.1, "mean_absolute_difference_in_changes_between_members_as_percent_of_their_mean_size": 7.9}, "ωB97M-V in C-PCM against ωB97M-V": {"on_each_member's_sign": {"agree": 9, "disagree": 0}, "on_each_pair's_order": {"agree": 34, "disagree": 0, "too_close_to_tell": 2}, "mean_difference": -0.611, "mean_absolute_difference_as_percent_of_the_mean_size": 3.8, "mean_absolute_difference_in_changes_between_members_as_percent_of_their_mean_size": 15.2}, "CCSD(T) against ωB97M-V": {"on_each_member's_sign": {"agree": 7, "disagree": 0}, "on_each_pair's_order": {"agree": 20, "disagree": 0, "too_close_to_tell": 1}, "mean_difference": 1.53, "mean_absolute_difference_as_percent_of_the_mean_size": 3.1, "mean_absolute_difference_in_changes_between_members_as_percent_of_their_mean_size": 9.4}}}, {"quantity": "the path's highest free energy above the separate reactants at 25 °C, in kJ/mol", "methods_and_checks": ["Each cluster is a free molecule, whose name gives the bond that breaks after a dash, or as atoms 1 and 2 of its SMILES, and one step's rate isn't a film's etch rate. The functionals' values are def2-TZVPD single points by PySCF 2.15.1, in SMD water unless another continuum is named, on B3LYP-D4's structures, which a learned potential proposed, and with B3LYP-D4's vibrations. Any CCSD(T) is Psi4 1.11's DLPNO, with MP2's correction to the basis limit and ωB97M-V's solvation. The separate reactants are the cluster alone, and the etchant with its waters, each at 1 mol/L but for water, which is pure. Every method's barrier is along the path whose top is the lowest found by ωB97M-V, though it may start from a minimum beside that path, and every method's highest free energy is on that same path, which needn't be the lowest by the other methods. These calculations missed their check against measurements. ωB97M-V's barriers are 13 kJ/mol (17%) off on average for molecules in water, and order 49 of 53 clearly different pairs rightly, but its differences are about as far off as the measured ones are large. Against films' etch rates it's 27 kJ/mol (30%) off for Si, Ge and their compounds, and 44 (54%) too low for metals' oxides. It orders only 24 of 35 clear pairs of films rightly, and wrongly makes nitride faster than silica in dilute HF, and Ge slower than Si in H₂O₂.", {"for": ["OH⁻", "H₃O⁺ (hydrolysis)", "water, helped by H₃PO₄"], "about": "Water's own path also runs in such a bath, so a barrier above water's doesn't mean that this etchant slows the step."}, {"for": ["HF with H₃O⁺"], "about": "The etchant's parts start together, and the cost of bringing them together from a dilute bath is left out."}], "members": [{"member": "water", "ωB97M-V": 108.3, "PBE0-D3(BJ)": 97.8, "r²SCAN-D4": 90.6, "LC-ωPBE-D3(BJ)": 113.6, "CCSD(T)": 110.0, "ωB97M-V in C-PCM": 104.8}, {"member": "OH⁻", "ωB97M-V": 92.0, "PBE0-D3(BJ)": 90.5, "r²SCAN-D4": 80.7, "LC-ωPBE-D3(BJ)": 103.7, "CCSD(T)": 95.0, "ωB97M-V in C-PCM": 94.7}, {"member": "H₃O⁺ (hydrolysis)", "ωB97M-V": 54.5, "PBE0-D3(BJ)": 52.5, "r²SCAN-D4": 49.8, "LC-ωPBE-D3(BJ)": 64.5, "CCSD(T)": 50.4, "ωB97M-V in C-PCM": 35.1}, {"member": "HF", "ωB97M-V": 73.4, "PBE0-D3(BJ)": 71.1, "r²SCAN-D4": 65.1, "LC-ωPBE-D3(BJ)": 79.7, "CCSD(T)": 75.2, "ωB97M-V in C-PCM": 73.7}, {"member": "F⁻", "ωB97M-V": 130.9, "PBE0-D3(BJ)": 121.2, "r²SCAN-D4": 111.9, "LC-ωPBE-D3(BJ)": 138.6, "CCSD(T)": 133.8, "ωB97M-V in C-PCM": 132.6}, {"member": "HF₂⁻", "ωB97M-V": 96.2, "PBE0-D3(BJ)": 93.9, "r²SCAN-D4": 84.0, "LC-ωPBE-D3(BJ)": 105.2, "CCSD(T)": 101.4, "ωB97M-V in C-PCM": 99.9}, {"member": "HF with H₃O⁺", "ωB97M-V": 38.2, "PBE0-D3(BJ)": 40.6, "r²SCAN-D4": 37.2, "LC-ωPBE-D3(BJ)": 51.2, "CCSD(T)": 34.0, "ωB97M-V in C-PCM": 19.6}, {"member": "H₃PO₄", "ωB97M-V": 60.5, "PBE0-D3(BJ)": 53.4, "r²SCAN-D4": 48.2, "LC-ωPBE-D3(BJ)": 66.4, "ωB97M-V in C-PCM": 57.6}, {"member": "water, helped by H₃PO₄", "ωB97M-V": 69.3, "PBE0-D3(BJ)": 66.9, "r²SCAN-D4": 59.9, "LC-ωPBE-D3(BJ)": 77.9, "ωB97M-V in C-PCM": 72.3}], "agreement": {"margin": 4.0, "all methods": {"on_each_member's_sign": {"agree": 9, "disagree": 0}, "on_each_pair's_order": {"agree": 32, "disagree": 0, "too_close_to_tell": 4}}, "PBE0-D3(BJ) against ωB97M-V": {"on_each_member's_sign": {"agree": 9, "disagree": 0}, "on_each_pair's_order": {"agree": 33, "disagree": 0, "too_close_to_tell": 3}, "mean_difference": -3.93, "mean_absolute_difference_as_percent_of_the_mean_size": 5.6, "mean_absolute_difference_in_changes_between_members_as_percent_of_their_mean_size": 13.8}, "r²SCAN-D4 against ωB97M-V": {"on_each_member's_sign": {"agree": 9, "disagree": 0}, "on_each_pair's_order": {"agree": 34, "disagree": 0, "too_close_to_tell": 2}, "mean_difference": -10.7, "mean_absolute_difference_as_percent_of_the_mean_size": 13.3, "mean_absolute_difference_in_changes_between_members_as_percent_of_their_mean_size": 19.4}, "LC-ωPBE-D3(BJ) against ωB97M-V": {"on_each_member's_sign": {"agree": 9, "disagree": 0}, "on_each_pair's_order": {"agree": 33, "disagree": 0, "too_close_to_tell": 3}, "mean_difference": 8.61, "mean_absolute_difference_as_percent_of_the_mean_size": 10.7, "mean_absolute_difference_in_changes_between_members_as_percent_of_their_mean_size": 9.1}, "ωB97M-V in C-PCM against ωB97M-V": {"on_each_member's_sign": {"agree": 9, "disagree": 0}, "on_each_pair's_order": {"agree": 35, "disagree": 0, "too_close_to_tell": 1}, "mean_difference": -3.67, "mean_absolute_difference_as_percent_of_the_mean_size": 7.7, "mean_absolute_difference_in_changes_between_members_as_percent_of_their_mean_size": 27.8}, "CCSD(T) against ωB97M-V": {"on_each_member's_sign": {"agree": 7, "disagree": 0}, "on_each_pair's_order": {"agree": 21, "disagree": 0}, "mean_difference": 0.9, "mean_absolute_difference_as_percent_of_the_mean_size": 3.9, "mean_absolute_difference_in_changes_between_members_as_percent_of_their_mean_size": 10.7}}}, {"quantity": "the free energy of the whole reaction with the neutral reagent, between separate molecules with no explicit water at 25 °C, in kJ/mol", "methods_and_checks": ["Each cluster is a free molecule, whose name gives the bond that breaks after a dash, or as atoms 1 and 2 of its SMILES, and one step's rate isn't a film's etch rate. The functionals' values are def2-TZVPD single points by PySCF 2.15.1, in SMD water unless another continuum is named, on B3LYP-D4's structures, which a learned potential proposed, and with B3LYP-D4's vibrations. Any CCSD(T) is Psi4 1.11's DLPNO, with MP2's correction to the basis limit and ωB97M-V's solvation. The separate reactants are the cluster alone, and the etchant with its waters, each at 1 mol/L but for water, which is pure.", "Against eight measured equilibria, ωB97M-V's net reactions are 28 kJ/mol (109%) too favourable for the four in which HF replaces a borate's OH, and 6 (47%) off on average for the rest.", {"for": ["HF"], "about": "Against the NBS tables (Wagman et al., J. Phys. Chem. Ref. Data 11, Suppl. 2, 1982), ωB97M-V in SMD hydrates a lone HF 14 kJ/mol (43%) too weakly, and a water 4 kJ/mol (16%) too strongly, which by itself makes the side with HF too high."}], "members": [{"member": "water", "ωB97M-V": 5.6, "PBE0-D3(BJ)": 4.5, "r²SCAN-D4": 6.3, "LC-ωPBE-D3(BJ)": 4.6, "CCSD(T)": 6.3, "ωB97M-V in C-PCM": 9.2}, {"member": "HF", "ωB97M-V": -45.3, "PBE0-D3(BJ)": -46.5, "r²SCAN-D4": -47.3, "LC-ωPBE-D3(BJ)": -46.0, "CCSD(T)": -45.2, "ωB97M-V in C-PCM": -43.8}, {"member": "H₃PO₄", "ωB97M-V": -21.6, "PBE0-D3(BJ)": -24.5, "r²SCAN-D4": -23.2, "LC-ωPBE-D3(BJ)": -22.8, "CCSD(T)": -23.7, "ωB97M-V in C-PCM": -26.8}], "agreement": {"margin": 4.0, "all methods": {"on_each_member's_sign": {"agree": 3, "disagree": 0}, "on_each_pair's_order": {"agree": 3, "disagree": 0}}, "PBE0-D3(BJ) against ωB97M-V": {"on_each_member's_sign": {"agree": 3, "disagree": 0}, "on_each_pair's_order": {"agree": 3, "disagree": 0}, "mean_difference": -1.73, "mean_absolute_difference_as_percent_of_the_mean_size": 7.2, "mean_absolute_difference_in_changes_between_members_as_percent_of_their_mean_size": 3.5}, "r²SCAN-D4 against ωB97M-V": {"on_each_member's_sign": {"agree": 3, "disagree": 0}, "on_each_pair's_order": {"agree": 3, "disagree": 0}, "mean_difference": -0.967, "mean_absolute_difference_as_percent_of_the_mean_size": 5.9, "mean_absolute_difference_in_changes_between_members_as_percent_of_their_mean_size": 5.3}, "LC-ωPBE-D3(BJ) against ωB97M-V": {"on_each_member's_sign": {"agree": 3, "disagree": 0}, "on_each_pair's_order": {"agree": 3, "disagree": 0}, "mean_difference": -0.967, "mean_absolute_difference_as_percent_of_the_mean_size": 4.0, "mean_absolute_difference_in_changes_between_members_as_percent_of_their_mean_size": 1.0}, "CCSD(T) against ωB97M-V": {"on_each_member's_sign": {"agree": 3, "disagree": 0}, "on_each_pair's_order": {"agree": 3, "disagree": 0}, "mean_difference": -0.433, "mean_absolute_difference_as_percent_of_the_mean_size": 4.0, "mean_absolute_difference_in_changes_between_members_as_percent_of_their_mean_size": 5.5}, "ωB97M-V in C-PCM against ωB97M-V": {"on_each_member's_sign": {"agree": 3, "disagree": 0}, "on_each_pair's_order": {"agree": 3, "disagree": 0}, "mean_difference": -0.0333, "mean_absolute_difference_as_percent_of_the_mean_size": 14.2, "mean_absolute_difference_in_changes_between_members_as_percent_of_their_mean_size": 17.3}}}]}